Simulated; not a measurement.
{"formula": "Sc2O3", "space_group": "Ia-3", "property": "thermal expansion", "method": {"name": "the quasi-harmonic approximation to first order (Grüneisen's relation), by finite displacements in r²SCAN", "program": "Our DFT code for the forces and stresses, with our own scripts for the phonons and their sums", "known_error": "In our test of r²SCAN on 31 insulators without moments, mostly simple and all bonded in three dimensions, the mean coefficient near 300 K was typically 9% from the measured one, and nine in ten were within 20%."}, "notes": ["The phonons are frozen waves at one special wavevector, in a supercell of 80 atoms, with the crystal pulled and pushed by up to 0.8%.", "The modes and the stiffness are kept as at 0 K, so above 300 K a real crystal's coefficient usually rises further than these do.", "The full quasi-harmonic approximation, which lets the crystal soften as it swells, tends to overshoot in insulators. Here it takes each frequency as a straight line in the strain, which raised its value by 1 to 8% in our test on seven cubic crystals.", "In our test, a finer set of wavevectors typically moved the Grüneisen parameter of a group of modes by under 0.1, but by up to 0.4, and its mean frequency by up to 6%.", "Left out are defects, melting and other changes of phase, and any anharmonicity beyond the modes' shift with strain.", "A mean coefficient is over the directions, and at one temperature unless a range is named. The bulk moduli are Reuss's bound. Those at 0 and 300 K are the static lattice's at those temperatures' volumes, so they have only the softening that comes from swelling. The modes are grouped by frequency, and their Grüneisen parameters are weighted by heat capacity. Those, the thermal pressures and any compliances are at the volume of 0 K with zero-point motion, and the mean coefficient is the thermal pressure over three times the modulus there.", "The remaining notes are on the crystal's structure and ground state.", "The gap in r²SCAN is typically 20 to 30% too narrow, by our tests."], "caution": "The crystal's structure or ground state is in some doubt; see the notes after the results.", "structure": {"cell": {"a": 9.836}, "sites": [["Sc", "8a", 0, 0, 0], ["Sc", "24d", 0.2859, 0, 0.25], ["O", "48e", 0.0955, 0.1415, 0.6311]], "relaxed_in": "r²SCAN", "starting_structure": "a measured one from the Crystallography Open Database"}, "values": {"mean_linear_expansion_at_300_K_1e-6_per_K": 7.0, "mean_linear_expansion_by_temperature_1e-6_per_K": {"100 K": 1.7, "200 K": 5.2, "300 K": 7.0, "400 K": 7.9, "500 K": 8.4, "700 K": 8.8, "1000 K": 9.0, "1300 K": 9.2}, "mean_linear_expansion_from_300_to_1000_K_1e-6_per_K": 8.5, "fully_quasi_harmonic_expansion_at_300_K_1e-6_per_K": 7.2, "mean_gruneisen_parameter_at_300_K": 1.42, "mean_frequency_by_third_of_the_modes_cm-1": {"lowest": 222, "middle": 363, "highest": 539}, "gruneisen_parameter_by_third_of_the_modes": {"lowest": 1.2, "middle": 1.7, "highest": 1.4}, "part_of_mean_expansion_by_third_of_the_modes_1e-6_per_K": {"lowest": 2.3, "middle": 2.9, "highest": 1.8}, "thermal_pressure_at_300_K_MPa_per_K": 3.7, "zero_point_swelling_percent_of_volume": 0.76, "volume_at_300_K_Å3_per_atom": 12.02, "density_at_300_K_g_per_cm3": 3.81, "static_bulk_modulus_GPa": 182, "bulk_modulus_at_0_K_GPa": 177, "bulk_modulus_at_300_K_GPa": 175, "heat_capacity_at_constant_pressure_at_300_K_J_per_K_mol_atoms": 19.1, "specific_heat_at_300_K_J_per_g_K": 0.693}, "measured": ["The measured bulk modulus is 189 GPa, by compression in a diamond-anvil cell (quoted by Albayrak, thesis, 2009).", "The measured heat capacity is 18.84 J/(K·mol of atoms), at 298.15 K (quoted by the CRC Handbook of Chemistry and Physics, 2000).", "Measured: bulk modulus 188 GPa (isothermal).", "Measured: bulk modulus 154 GPa.", "Measured: density 3.8 g/cm³.", "Measured: density 3.864 g/cm³ (body-centred cubic).", "Measured: density 3860 kg/m³ (cubic).", "Measured: heat capacity 94 J/(mol K) (cubic).", "Measured: heat capacity 94.2 J/(mol K) (Mn2O3 type, 298 K).", "Measured: linear thermal expansion coefficient 6.4 10⁻⁶/K (300 K).", "Measured: linear thermal expansion coefficient 6.6 10⁻⁶/K (293 K).", "Measured: volume 11.89 Å³/atom (296 K, diffraction).", "Measured: volume 11.92 Å³/atom (diffraction).", "Measured: volume 11.80 Å³/atom (diffraction)."], "ground_state": {"method": "r²SCAN", "program": "our DFT code", "energy_above_hull_meV_per_atom": 0, "magnetic_order": "none"}, "notes_on_the_results": {"notes": ["The wavevectors were chosen by the learned potentials PET-OMAD and PET-MAD, which give 7.5 and 7.5 × 10⁻⁶/K for the mean coefficient, on structures that the potentials relaxed and DFT didn't. In our tests on smaller cells such a set typically missed a denser one's mean coefficient by 1%, and one time in ten by 4%.", "Modes with a negative Grüneisen parameter cancel 1% of what the rest adds to the mean coefficient.", "In DFT the crystal passes our test of stability at the wavevectors that give these numbers, near the volume that zero-point motion gives it. It is stable throughout the zone in the learned potentials PET-OMAD, PET-MAD and PET-OMat, on structures that the potentials relaxed and DFT didn't.", "A separate calculation of its harmonic spectrum, by frozen waves, found no imaginary mode at its own wavevectors.", "The remaining notes are on the crystal's structure and ground state.", "Only estimates put some other structures of this formula higher, so one may still be lower. They rest partly on a stored DFT result in ABINIT's r²SCAN, shifted by a fit to the scale of our DFT code's r²SCAN, and partly on a structure that a learned potential relaxed, and DFT didn't."]}, "run_times": {"this_property": ["The learned potential PET-OMAD, relaxation, and quasi-harmonic phonons in supercells (40-atom unit cell): 2.3 min on 16 vCPUs (AMD EPYC).", "The learned potential PET-MAD, relaxation, and quasi-harmonic phonons in supercells (40-atom unit cell): 3.3 min on 16 vCPUs (AMD EPYC).", "The learned potential PET-OMat, relaxation, and quasi-harmonic phonons in supercells (40-atom unit cell): 1.8 min on 16 vCPUs (Intel Xeon).", "Our DFT code, r²SCAN single point, 14 runs (40 atoms, 4×4×4 k-mesh): 12 to 18 s each on 4 vCPUs (AMD EPYC), summing to 3.5 min.", "Our DFT code, r²SCAN single point, 12 runs (80 atoms, 16 k-points): 35 to 67 s each on 16 vCPUs, summing to 8.9 min.", "Together these used 4.6 vCPU-hours."]}}